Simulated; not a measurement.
{"formula": "Cs2In2(Te4O10)(TeO3)2", "space_group": "P-1", "property": "the gap and the moments in HISS, a hybrid with two range separations", "method": {"name": "a middle-range hybrid, starting from the crystal as relaxed in r²SCAN", "program": "dft", "run_in": "HISS", "in_general": "HISS has exact exchange only at middle range (Lucero et al., 2012). Spin–orbit coupling and zero-point motion are left out. Allowing for those, in our tests it usually beat HSE06 in main-group semiconductors above 1.5 eV (tetrahedral ones mostly within 0.3), copper and silver halides, and wide-gap ionic crystals, though there it stays too narrow. Narrower gaps were too wide, and transition-metal oxides' by up to 3 eV. The DFT code gives the levels and the moments, and our own scripts find the band edges among them.", "caveats": ["The authors of HISS fitted its three parameters partly to the band gaps of a small set of solids, and this crystal may have been among them."]}, "notes": ["The DFT code calculated the crystal as relaxed in r²SCAN, with no atom moved, in HISS, which has exact exchange only at middle range, on PBE: at most 36%, where two electrons are 0.8 Å apart, and none where they meet or are far apart."], "values": {"band_gap_by_HISS_in_eV": 4.91, "excess_of_the_least_direct_gap_over_the_band_gap_by_HISS_in_eV": 0.07}, "structure": {"cell": {"a": 5.831, "b": 7.849, "c": 11.349, "alpha": 79.27, "beta": 89.44, "gamma": 70.03}, "sites": [["Cs", "2i", 0.1743, 0.6128, 0.3385], ["In", "1a", 0, 0, 0], ["In", "1f", 0.5, 0, 0.5], ["Te", "2i", 0.0721, 0.8276, 0.6524], ["Te", "2i", 0.2191, 0.5136, 0.9206], ["Te", "2i", 0.4856, 0.0227, 0.1655], ["O", "2i", 0.1108, 0.4708, 0.1016], ["O", "2i", 0.1683, 0.222, 0.4278], ["O", "2i", 0.1724, 0.7611, 0.9194], ["O", "2i", 0.2278, 0.5778, 0.7341], ["O", "2i", 0.2413, 0.127, 0.9025], ["O", "2i", 0.2761, 0.8928, 0.1477], ["O", "2i", 0.2884, 0.8168, 0.5296], ["O", "2i", 0.4076, 0.0775, 0.6733]], "relaxed_in": "r²SCAN", "starting_structure": "a measured one from the Crystallography Open Database"}, "notes_on_the_results": {"notes": ["Band gap (HISS): 4.91 eV, indirect, from a point near k = (0.22, 0.54, 0.47) to a point near k = (0.5, 0.3, 0.33). The least direct gap is 4.98 eV, at a point near k = (0.43, 0.62, 0.54). r²SCAN's own gap is 3.55 eV, and its least direct gap is 3.60 eV. Here k is in the reciprocal axes of the conventional cell."]}, "run_times": {"this_calculation": ["HISS single point with band energies (26 atoms, 18 k-points, bands at 9 k-points): 5.3 min on 16 vCPUs (AMD EPYC)."]}}